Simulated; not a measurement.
{"formula": "Ce(SH)2Br", "space_group": "P2_1/m", "property": "orbital make-up of the electronic states", "method": {"name": "r²SCAN, with Löwdin's projections of the states", "program": "our DFT code", "known_error": "In our tests on 61 crystals, our DFT code and VASP agreed within 0.05 eV on a centre and 1 point on a share nine times in ten, but another choice of orbitals often changes a share by 10 to 60% of itself, and typically moves a centre by 0.1 eV, or by 0.3 for an early metal's d and 0.7 for a metal's p."}, "notes": ["Our DFT code projects the states on free atoms' orbitals, made orthogonal by Löwdin's method, and our own script averages over energy, so counts and shares are approximate.", "A shell's centre is the mean energy of the middle 80% of its filled states, over all its element's atoms, and its marks are the means around their 10% and 90% points. Its count includes its share of the bonds, so a formally empty shell has one too.", "Energies are from the valence-band top, and states are counted down to −12 eV, or −17 for Ce 5d, S 3p and Br 4p. A shell may have gaps between its marks, so its centre is a mean and needn't be a level. Weight in a distant band can pull a mark far out, and the centre too.", "The shares of the highest filled and the lowest empty state are means over any states that are degenerate with them. Those within 0.3 eV can differ, since a flatter band nearby can outweigh that state.", "The rest of the states lies in shells that aren't named, such as most elements' outer s, or in no orbital, as between the atoms. Most metals' empty p shells aren't projected on, so their neighbours' counts and shares take in part of that weight.", "The d shell of Ce is wide enough to take in part of the neighbours' states, so its weight in the filled states can be too high.", "These states are calculated without spin–orbit coupling, which would split Br 4p and Ce 4f.", "The remaining notes are on the crystal's structure and ground state.", "r²SCAN leaves the 4f electron of trivalent Ce at the Fermi level, which can make an insulator a metal. A partly filled 4f shell has several states in r²SCAN, and a calculation can end in one that is up to 0.1 eV per atom above the lowest.", "r²SCAN can choose the wrong magnetic order, or give one to a crystal that really has none."], "caution": "The crystal's structure or ground state is in some doubt; see the notes after the results.", "values": {"filled_shells": {"Ce 5d": {"electrons_per_atom": 1.6, "centre_eV": null, "lower_mark_eV": null, "upper_mark_eV": -2.0}, "Ce 4f": {"electrons_per_atom": 1.2, "centre_eV": -0.17, "lower_mark_eV": -2.2, "upper_mark_eV": 0.0}, "H 1s": {"electrons_per_atom": 0.5, "centre_eV": -5.77, "lower_mark_eV": -6.4, "upper_mark_eV": -3.8}, "S 3p": {"electrons_per_atom": 4.6, "centre_eV": -3.33, "lower_mark_eV": null, "upper_mark_eV": -1.6}, "Br 4p": {"electrons_per_atom": 5.4, "centre_eV": -3.28, "lower_mark_eV": -4.1, "upper_mark_eV": -2.1}}, "shares_within_0.3_eV_of_the_valence_band_top_percent": {"Ce 4f": 98, "S 3p": 1}, "shares_within_0.3_eV_of_the_conduction_band_bottom_percent": {"Ce 4f": 97, "Ce 5d": 1, "S 3p": 1, "the rest": 1}, "shares_of_the_highest_filled_state_percent": {"Ce 4f": 98, "S 3p": 1, "Br 4p": 1}, "shares_of_the_lowest_empty_state_percent": {"Ce 4f": 98, "Ce 5d": 1, "the rest": 1}}, "structure": {"cell": {"a": 7.771, "b": 4.452, "c": 7.951, "beta": 118.32}, "sites": [["Ce", "2e", 0.1676, 0.25, 0.3329], ["H", "2e", 0.2601, 0.25, 0.8439], ["H", "2e", 0.6201, 0.25, 0.2582], ["S", "2e", 0.0956, 0.25, 0.6757], ["S", "2e", 0.5931, 0.25, 0.4127], ["Br", "2e", 0.7877, 0.25, 0.9222]], "relaxed_in": "r²SCAN", "starting_structure": "a calculated one, made by putting other elements into a structure from the Materials Project or the Crystallography Open Database and relaxing it with the learned potential PET-OMat"}, "ground_state": {"method": "r²SCAN", "program": "our DFT code", "energy_above_hull_meV_per_atom": 0, "magnetic_order": "antiferromagnetic", "kind_of_order_is_decided_in_this_method": false}, "notes_on_the_results": {"notes": ["Part of Ce 5d lies far down, among the s bands, which pull its lower mark down to −12.3 eV, and can pull its centre too, which comes out at −4.16 eV, so neither is given as a value.", "Part of S 3p lies far down, among the s bands, which pull its lower mark down to −6.1 eV, so that isn't given as a value.", "The remaining notes are on the crystal's structure and ground state.", "The magnetic order is undecided, since the states that were compared may fill their orbitals differently.", "In its magnetic order, a distortion shifts atoms by up to 0.01 Å, which is averaged out in the structure that is given.", "Beside the open 4f shell of trivalent Ce, the gap in r²SCAN usually opens at the 4f levels, and one of this size was typically a third of HSE06's in our tests."]}, "run_times": {"this_property": ["Our DFT code, r²SCAN single point with density of states (24 atoms, 48 k-points, 448-point k-mesh for the density of states, spin-polarised): 5.1 min on 16 vCPUs (Intel Xeon)."]}}